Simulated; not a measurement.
{"formula": "Cs3Cd2PuBr9", "space_group": "P-3m1", "property": "electric field gradients and quadrupole couplings", "method": {"name": "r²SCAN+U (U = 1 eV on Pu)", "program": "dft", "known_error": "In our tests on 74 crystals, none a known magnet or with a U, 83 quadrupole couplings lay typically 10% from the measured ones, but small ones can be far off, and in four salts with nearly degenerate d orbitals Fe's Mössbauer splittings were mostly 1.6 to 3 times too large."}, "notes": ["The gradients are for atoms at rest. Vzz is the tensor's principal value of largest size. A coupling is the size of eQVzz/h, for the isotope's tabulated quadrupole moment Q (Stone, IAEA, INDC(NDS)-0833, 2021). A site's number counts its element's sites in the structure's order.", "Spin–orbit coupling is left out, which can move the gradients at and beside Pu. In our tests it moved some heavy elements' by next to nothing, and Bi's in Bi₂Se₃ by over half.", "The gradients are those of the magnetic state, whose order, uneven filling of the orbitals or slight distortion can give a site a gradient or an asymmetry that the structure's symmetry forbids. Where it makes a site's atoms differ, the largest is given. An NQR line leaves out the hyperfine field of that order, which would split it.", "The remaining notes are on the crystal's structure and ground state.", "In our tests, r²SCAN+U put plutonium's dihalides, Pu₂Cl₅ and Pu₂Br₅ 40 to 110 meV per atom below mixtures of the metal and the trihalide. That is doubtful, since a study of the phase diagram of Pu and PuCl₃ found no lower chloride (Los Alamos report LADC-5728).", "The ground state's moments on plutonium are the spins alone, without the orbital moments that spin–orbit coupling brings. The real moments on plutonium, and their order, may be quite different, and in many such metals they vanish.", "r²SCAN+U can choose the wrong magnetic order, or give one to a crystal that really has none."], "caution": "Some of these results are doubtful; see the notes after them.", "values": {"sites": {"Cs1": {"Vzz_1e21_V_per_m2": 1.25, "asymmetry": 0.45, "isotope": "133Cs", "quadrupole_coupling_size_MHz": 0.104, "highest_NQR_line_MHz": 0.022}, "Cs2": {"Vzz_1e21_V_per_m2": -0.6, "asymmetry": 0.31, "isotope": "133Cs", "quadrupole_coupling_size_MHz": 0.05, "highest_NQR_line_MHz": 0.011}, "Cd": {"Vzz_1e21_V_per_m2": 0.44, "asymmetry": 0.26}, "Pu": {"Vzz_1e21_V_per_m2": null}, "Br1": {"Vzz_1e21_V_per_m2": 27.9, "asymmetry": 0.01, "Vzz_axis": "towards a neighbouring Cd", "isotope": "79Br", "quadrupole_coupling_size_MHz": 208, "highest_NQR_line_MHz": 104}, "Br2": {"Vzz_1e21_V_per_m2": 15.5, "asymmetry": 0.01, "Vzz_axis": "along its bonds to Cd and Pu", "isotope": "79Br", "quadrupole_coupling_size_MHz": 115, "highest_NQR_line_MHz": 57.7}}}, "structure": {"cell": {"a": 8.055, "c": 9.849}, "sites": [["Cs", "1a", 0, 0, 0], ["Cs", "2d", "1/3", "2/3", 0.3225], ["Cd", "2d", "1/3", "2/3", 0.8465], ["Pu", "1b", 0, 0, 0.5], ["Br", "3e", 0.5, 0, 0], ["Br", "6i", 0.1717, 0.8283, 0.6691]], "relaxed_in": "r²SCAN+U (U = 1 eV on Pu)", "starting_structure": "a calculated one from the Alexandria database"}, "ground_state": {"method": "r²SCAN+U", "program": "dft", "energy_above_hull_meV_per_atom": 54, "magnetic_order": "antiferromagnetic"}, "notes_on_the_results": {"notes": ["In 10²¹ V/m², Vzz comes out as −3.44 (asymmetry 0.85) at Pu. That isn't given as a value, since the f shell may be partly filled, and this calculation can't be relied on for which of its orbitals are filled.", "By Löwdin's projections, Br1's p orbital along the axis of Vzz holds 1.77 electrons, and the two across it 1.90 each on average; Br2's p orbital along the axis of Vzz holds 1.76 electrons, and the two across it 1.85 each on average. These counts move charge from anions to cations, so they compare only between sites with like neighbours, and to about 0.03 electron. In our tests an imbalance of under 0.2 electron followed the gradient poorly.", "At Cs1, Cs2 and Cd, a coarser mesh of k-points may change the gradient by up to a quarter, or by 0.04 × 10²¹ V/m² where it is small.", "Where the asymmetry is near 1, Vzz's sign and axis say little.", "The remaining notes are on the crystal's structure and ground state.", "An order of the f orbitals strains the crystal by up to 0.2% and shifts atoms by up to 0.06 Å, which is averaged out in the structure that is given.", "The electrons with a U may settle in several states, and this is the lowest that a search found in this cell.", "The crystal comes out as a metal with its U, which suits insulators: a U favours moments, and an order of charges or orbitals that would open a gap can be missed."]}, "run_times": {"this_property": ["r²SCAN+U single point with electric field gradients, 2 runs (30 atoms, spin-polarised): 90 s (96 k-points) and 2.1 min (50 k-points) on 16 vCPUs.", "r²SCAN+U single point (30 atoms, 72 k-points, spin-polarised): 3.5 min on 16 vCPUs (Intel Xeon).", "Together these used 1.9 vCPU-hours."]}}